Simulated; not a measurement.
{"formula": "LiScCr2O8", "space_group": "I-4m2", "property": "spin–orbit splittings at the band edges", "method": {"name": "r²SCAN with spin–orbit coupling", "program": "dft", "known_error": "In our tests on 11 semiconductors with no atom heavier than tellurium, r²SCAN's split-off energies were typically 5% under the measured ones (in Carrier and Wei, arXiv:cond-mat/0403409), while its gaps are usually too narrow, and its spin splittings have had only one test against measurement (Sakano et al., arXiv:1205.3005)."}, "notes": ["The bands, and so the gap, were made self-consistent with spin–orbit coupling, with no atom moved.", "The remaining notes are on the crystal's structure and ground state.", "The gap in r²SCAN is typically 20 to 30% too narrow, by our tests."], "structure": {"cell": {"a": 6.799, "c": 5.966}, "sites": [["Li", "2a", 0, 0, 0], ["Sc", "2c", 0, 0.5, 0.25], ["Cr", "2b", 0, 0, 0.5], ["Cr", "2d", 0, 0.5, 0.75], ["O", "8i", 0.1949, 0, 0.6605], ["O", "8i", 0.3129, 0, 0.0764]], "relaxed_in": "r²SCAN", "starting_structure": "a calculated one from the Alexandria database"}, "values": {"r²SCAN_gap_without_the_coupling_eV": 2.09, "r²SCAN_gap_with_the_coupling_eV": 2.09, "valence_top_at": "Γ", "conduction_bottom_at": "Γ", "valence_spin_splitting_meV": 0, "valence_spin_splitting_coefficient_α_eV_Å": "under 0.05", "conduction_spin_splitting_meV": 0, "conduction_spin_splitting_coefficient_α_eV_Å": "under 0.05"}, "ground_state": {"method": "r²SCAN", "program": "dft", "energy_above_hull_meV_per_atom": 10, "magnetic_order": "none"}, "notes_on_the_results": {"notes": ["Without the coupling, the valence edge at Γ has three levels within 184 meV. With it, the second pair of levels there lies 181 meV lower than the first, and the third 187 meV lower. The closest fit to one threefold level has a split-off energy of 9.0 meV. That doesn't count as a value, since unrelated levels can fit so small an energy by chance.", "Without the coupling, the conduction edge isn't a threefold level that lies clear of the other bands, so it gets no split-off energy.", "Spins at the valence edge: the band's two branches lie within 1 meV of each other. Near Γ they have no splitting that is linear in k, or one with a coefficient under 0.05 eV Å. The fit gives about 0.009, which is too small to be resolved here.", "Spins at the conduction edge: the band's two branches lie within 1 meV of each other. Near Γ they have no splitting that is linear in k, or one with a coefficient under 0.05 eV Å. The fit gives about 0.008, which is too small to be resolved here."]}, "run_times": {"this_property": ["r²SCAN+SOC single point with band energies (12 atoms, 4×4×4 k-mesh, with a search for the band edges over many further k-points): 16 s on 16 vCPUs (AMD EPYC)."]}}